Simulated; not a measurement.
{"formula": "ScZr12Zn3", "space_group": "P4/mmm", "property": "relaxed structure and formation energy", "method": {"name": "r²SCAN", "program": "dft", "known_error": "On alloys and other crystals with few anions or none in our tests, it missed measured formation enthalpies by 0.05 eV per atom and volumes by 1.5% on average. Its competing phases and elements may have used any of our builds. Put on one zero, their energies agreed within 0.13 meV per atom in nine of ten, but about one magnetic run in fifty ended in another state."}, "notes": ["A learned potential took the relaxation's first steps, and DFT finished it. No distortion of lower symmetry was looked for, except any that an order of spins or orbitals brings, so the crystal may be unstable against one.", "The hull is built from a list of measured and predicted phases of these elements, in the same method. Most of those were relaxed by a learned potential and then loosely by DFT, which in a few left the potential's cell as it was.", "In our tests the cohesive energies of 22 transition metals missed by 0.4 eV per atom on average, and a compound carries its elements' errors in proportion.", "The states at the Fermi level are averaged over about 0.1 eV.", "A label such as Zr1 counts that element's sites, in the structure's order.", "The formation energy is relative to hcp Sc (ferromagnetic in r²SCAN, unlike the real metal; the moments lower that metal by about 40 meV per Sc atom), ω-Zr (lower in r²SCAN than its usual form) and hcp Zn.", "Our list of phases has no other structure of this formula, so none was compared."], "values": {"formation_energy_eV_per_atom": -0.071, "energy_above_hull_meV_per_atom": 61, "cohesive_energy_eV_per_atom": 4.87, "band_gap_eV": 0.0, "states_at_fermi_level_per_eV_per_atom": 0.95, "unenhanced_sommerfeld_coefficient_mJ_per_K2_per_mol_of_atoms": 2.24, "density_g_per_cm3": 6.53, "volume_Å3_per_atom": 21.21, "magnetic_order": "none", "dimensions_of_bonding": 3, "is_polar": false, "nearest_neighbours_Å": {"Zr–Zr": 3.05, "Zr–Zn": 3.06, "Sc–Zr": 3.11}, "neighbours": {"Sc": "12 Zr (4 at 3.11 and 8 at 3.20 Å) [cuboctahedron]", "Zr1": "4 Sc at 3.11 Å and 8 Zr at 3.20 Å [cuboctahedron]", "Zr2, Zr3 and Zr5": "8 Zr at 3.05 to 3.11 Å and 4 Zn at 3.06 to 3.11 Å [cuboctahedron]", "Zr4": "2 Zn at 3.10 Å, 8 Zr (6 at 3.11 and 2 at 3.20 Å) and 2 Sc at 3.20 Å [cuboctahedron]", "Zn1 and Zn2": "12 Zr at 3.06 to 3.11 Å [cuboctahedron]"}, "lowest_mixture_of_other_formulas": [{"formula": "ScZr8", "space_group": "P6/mmm", "share_of_atoms": 0.562, "formation_energy_eV_per_atom": -0.02, "structure_is_by_analogy": true}, {"formula": "ZrZn", "space_group": "Pm-3m", "share_of_atoms": 0.375, "formation_energy_eV_per_atom": -0.322, "structure_is_from": "the Materials Project"}, {"formula": "Zr", "share_of_atoms": 0.062}], "energy_above_that_mixture_meV_per_atom": 61}, "structure": {"cell": {"a": 4.391, "c": 17.603}, "sites": [["Sc", "1a", 0, 0, 0], ["Zr", "1c", 0.5, 0.5, 0], ["Zr", "1d", 0.5, 0.5, 0.5], ["Zr", "2h", 0.5, 0.5, 0.2576], ["Zr", "4i", 0, 0.5, 0.1322], ["Zr", "4i", 0, 0.5, 0.378], ["Zn", "1b", 0, 0, 0.5], ["Zn", "2g", 0, 0, 0.2567]], "relaxed_in": "r²SCAN", "before_relaxation": {"source": "a calculated one from the Alexandria database", "space_group": "P4/mmm", "cell": {"a": 4.402, "c": 17.637}, "sites": [["Sc", "1a", 0, 0, 0], ["Zr", "1c", 0.5, 0.5, 0], ["Zr", "1d", 0.5, 0.5, 0.5], ["Zr", "2h", 0.5, 0.5, 0.2566], ["Zr", "4i", 0, 0.5, 0.1309], ["Zr", "4i", 0, 0.5, 0.3774], ["Zn", "1b", 0, 0, 0.5], ["Zn", "2g", 0, 0, 0.2558]]}}, "notes_on_the_results": {"notes": ["No lower state came from starting with parallel or opposed spins."]}, "run_times": {"relaxation_and_ground_state": ["The learned potential PET-MAD, first guess at the structure, which DFT may not use (16 atoms): 17 s on 4 vCPUs (AMD EPYC).", "r²SCAN single point, 18 runs (16 atoms): from 18 s (100 k-points, light settings) to 93 s (98 k-points, spin-polarised, light settings) on 4 vCPUs (Intel Xeon), summing to 15 min.", "r²SCAN single point, 3 runs: from 15 s (16 atoms, 98 k-points, spin-polarised, light settings) to 24 s (32 atoms, 50 k-points, spin-polarised, light settings) on 16 vCPUs (AMD EPYC), summing to 56 s.", "r²SCAN relaxation (16 atoms, 144 k-points, 5 steps): 21 s on 16 vCPUs (Intel Xeon).", "r²SCAN single point with band energies (16 atoms, 243 k-points, bands at 100 k-points): 19 s on 16 vCPUs (AMD EPYC).", "Together these used 85 vCPU-minutes."]}}